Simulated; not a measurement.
{"formula": "AgSn2Sb3", "space_group": "Cc", "property": "Bader charges", "method": {"name": "r²SCAN+rVV10, with Bader's analysis of the density", "program": "our DFT code", "known_error": "In our tests on over 100 crystals, our DFT code's and VASP's mean charges of an element differed by 0.01 e in the median, and by about 0.3 e at most, in perchlorates, where our DFT code's match a calculation with all the electrons."}, "notes": ["Sites are numbered by element in the order of the structure's list, and are given only where an element's atoms differ by 0.05 e or more.", "A Bader charge is not an oxidation state: in a salt it's usually smaller, and in an alloy it also counts how the atoms share the space.", "Our own script averages the atoms' charges, and gives any maximum of the density on a bond between two like atoms of a non-metal or metalloid to those atoms.", "Electrons between the atoms, as in an electride, count as an atom's unless the density has a maximum there.", "The values leave out spin–orbit coupling."], "values": {"mean_charges_e": {"Ag": -0.13, "Sn": 0.35, "Sb": -0.19}, "charges_of_unlike_sites_e": {"Sb1": -0.21, "Sb2": -0.22, "Sb3": -0.14}, "mean_basin_volumes_Å3": {"Ag": 26.5, "Sn": 31.2, "Sb": 37.5}}, "structure": {"cell": {"a": 7.872, "b": 13.724, "c": 7.896, "beta": 109.16}, "sites": [["Ag", "4a", 0, 0.0844, 0], ["Sn", "4a", 0.0063, 0.2501, 0.5143], ["Sn", "4a", 0.0258, 0.4186, 0.0154], ["Sb", "4a", 0.3671, 0.0812, 0.1329], ["Sb", "4a", 0.3913, 0.2535, 0.6302], ["Sb", "4a", 0.4017, 0.423, 0.1416]], "relaxed_in": "r²SCAN+rVV10", "starting_structure": "a calculated one from the Alexandria database"}, "ground_state": {"method": "r²SCAN+rVV10", "program": "our DFT code", "energy_above_hull_meV_per_atom": 73, "magnetic_order": "none"}, "run_times": {"this_property": ["Our DFT code, r²SCAN+rVV10 single point with Bader charges (12 atoms, 240 k-points): 47 s on 16 vCPUs (AMD EPYC)."]}}